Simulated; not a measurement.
{"formula": "BaSrGe3", "space_group": "Cmcm", "property": "optical response and colour of a metal", "method": {"name": "r²SCAN", "program": "dft", "known_error": "In our tests on 21 metals, its reflectance near 633 nm missed the measured one by 4 percentage points in the median, but by 19 to 28 in copper, TiN and AuAl₂, and in an earlier test by 38 in VN."}, "notes": ["The spectrum is that of independent particles, without local fields or spin–orbit coupling. The free electrons' damping isn't calculated, but taken as 0.1 eV. The transitions between bands are smeared by 0.1 eV, and their lifetimes, which would smooth peaks and dips, are left out.", "A reflectance is a flat surface's at normal incidence, and the colour is that of its mirror reflection in daylight. They and ε are means over polarisations. The film is free-standing and has that mean ε, and the sunlight is AM1.5G. The sphere is far smaller than the wavelength, and a value for a range is a mean over photon energy. The dip is the lowest clear local minimum from 390 to 750 nm, and its place is only rough.", "The lowest plasmon is taken as the first energy at which ε₁ rises through zero with an ε₂ under 2, or under 5 if that zero is sharp. The strongest peak of energy loss can lie far higher. Over 8 eV ε₁ often grazes zero, so the plasmon can be many eV wide, and another zero could have counted. Its energy hasn't been tested against measurement."], "structure": {"cell": {"a": 4.909, "b": 27.798, "c": 4.208}, "sites": [["Ba", "4c", 0, 0.0745, 0.25], ["Sr", "4c", 0, 0.7976, 0.25], ["Ge", "4c", 0, 0.3757, 0.25], ["Ge", "4c", 0, 0.4747, 0.25], ["Ge", "4c", 0, 0.6791, 0.25]], "relaxed_in": "r²SCAN", "starting_structure": "a calculated one from the Alexandria database"}, "values": {"unscreened_plasma_energy_of_free_electrons_eV": 3.27, "least_unscreened_plasma_energy_over_polarisations_eV": 2.09, "polarisation_of_plasmon_and_onset": "along c", "lowest_plasmon_eV": 11.8, "interband_onset_eV": null, "reflectance_percent": {"450 nm": 39, "550 nm": 37, "633 nm": 43, "650 nm": 44}, "permittivity_at_633_nm": {"ε1": -0.37, "ε2": 11}, "dip_in_reflectance": {"wavelength_nm": 520, "reflectance_percent": 37}, "interband_ε2": {"0.5 eV": 15, "0.75 eV": 18, "1 eV": 16, "1.25 eV": 13, "1.5 eV": 15, "2 eV": 10, "3 eV": 12, "5 eV": 6.1}, "plasmonic_quality_−ε1/ε2_at_633_nm": 0.03, "colour_CIELAB": {"L*": 68, "a*": 5, "b*": -1, "C*": 5}, "sunlight_absorbed_by_an_opaque_piece_percent": 55, "daylight_through_a_10_nm_film_percent": 42, "width_of_hyperbolic_range_eV": 0.0, "absorption_of_a_small_sphere_in_water_um2_per_um3": {"400 to 700 nm": 14, "700 to 1350 nm": 8.8}, "mean_interband_ε2_from_800_to_2500_nm": 15}, "ground_state": {"method": "r²SCAN", "program": "dft", "energy_above_hull_meV_per_atom": 53, "magnetic_order": "none"}, "notes_on_the_results": {"notes": ["The free electrons' plasma energy is 3.27 eV (2.7 along a, 2.1 along b and 4.6 along c). The plasmon is given for light polarised along c, where the crystal conducts best. That polarisation's ε₁ first rises through zero at 1.12 eV, but with an ε₂ of 9.0 that is too damped to count as a plasmon. The lowest zero that is sharp, or has little loss, is the plasmon at 11.80 eV.", "Up to 8 eV, the mean ε₂ of the transitions between bands has local peaks of 20 at 1.7 eV and 13 at 3.2 eV. For light polarised along c, the ε₂ of the transitions between bands is already over 1 at 0.3 eV, the lowest energy that is looked at, so no onset is given. A clear window, in which it stays under 1 just above the plasmon, is looked for only where the plasmon lies under 5 eV.", "At 633 nm, by axis, ε is 5.5 + 3.2i along a, −9.3 + 16i along b and 2.7 + 14i along c. Depending on the polarisation, it reflects 20% along a, 64% along b and 45% along c, a contrast of 44 points.", "Between 0.5 and 5 eV, a small sphere of it in water absorbs with its most prominent peak at 1.20 eV, where its cross-section for each volume is 11 μm² per μm³ and ε is −0.91 + 5.3i for the polarisation that absorbs most. By 5 eV that cross-section has risen further, to 79. The sphere's plasmon needs ε₁ near −3.5 and a small ε₂.", "From 3.19 eV to 5.78 eV, ε₁ is negative for one polarisation and positive for another, and that is the widest of several such stretches. But to count as hyperbolic it has to be larger in size than ε₂ in both, and no such range is 0.05 eV wide. Within that stretch it comes nearest at 3.56 eV, where ε is 7.1 + 6.0i along a, −5.5 + 11i along b and −5.3 + 12i along c."]}, "run_times": {"this_property": ["r²SCAN single point with independent-particle optics (10 atoms, 200 k-points, 100-point k-mesh for the optics, 162 bands, k·p interpolation between the k-points): 2.0 min on 4 vCPUs (AMD EPYC)."]}}